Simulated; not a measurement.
{"step": "Mo((CH3)3CN)2(N(CH3)2)* → Mo((CH3)3CN)2* + N(CH3)2*", "face": "tetragonal MoSi₂(112)", "about": "Part of a network of reactions for the thermal atomic layer deposition of MoSi2 on itself. The slab was cut from the crystal at rev-vdW-DF2's lattice (a = 3.215, c = 7.867 Å), and is 8.3 Å thick, with its lowest 57% of atoms held and Si outermost. In rev-vdW-DF2 it had the lowest surface energy of 19 endings of 9 low-index faces that aren't polar, each in its smallest cell, at chemical potentials midway between those of the film's equilibria with its two neighbouring solids. In rev-vdW-DF2's tests of this slab with Cl, CO and an adatom, a finer k-mesh than the energies' moved an energy of adsorption by up to 0.02 eV (1.8%), a wider cell (where the site was the same) by 0.03 eV (2.3%), and more held layers by 0.09 eV (7.4%), where the percentages are of those energies' mean size. Its outer atoms shift off their symmetric places, in patterns that lie within 0.02 eV a cell of one another. The film is taken to be this form of the crystal, though it may grow in another, or be amorphous.", "method": "Plane-wave PAW DFT in our DFT code. rev-vdW-DF2 made the structures and vibrations, from starts that learned potentials proposed, and r²SCAN+rVV10, optB88-vdW and RPBE are single points on those structures. optB88-vdW is close kin to rev-vdW-DF2, so their agreement shows little, and RPBE has no dispersion, so it binds large fragments too weakly. A star marks what is adsorbed. Each fragment is alone in its cell on a clean face, where a film that grows is crowded and rough. Energies are electronic, with no zero-point energy unless they say so. The slab is Mo32Si80, with its lowest 64 atoms held, in a cell of 1.65 nm² by 27.5 Å, with a dipole correction. Its k-mesh is 2×2 shifted for structures and 2×2 shifted for energies, which are extrapolated from a Gaussian smearing of 0.2 eV. Each energy had a search for lower electronic states. rev-vdW-DF2's also tested for a magnet, and the other methods have spin only where it found one. Wavenumbers are with the slab held still, so by the reduced mass the stretch of a bond to one of its atoms is too low, by up to about half where that atom is much the lighter. Reactants and products are each at their lowest found, and apart, from runs that aren't among those timed here. Atoms count as bonded within 1.22 times the sum of their covalent radii plus 0.1 Å, and hollows of different stacking aren't told apart.", "search": "The learned potential PET-MAD began 18 scans and 40 guesses with the bonds half made, and refined the lowest, which it also tried at 24 other places. Another learned potential climbed from 32 copies of the lowest tops. DFT tried 4 of the lowest paths, and a lower one may exist. Moves between sites and conformers are taken to be faster than the step. One calculator jumped between all these structures, which is the likely cause of any warning on its trajectory's energy.", "known_errors": ["Against 15 barriers of small molecules on Ru, Rh, Ir and NiAl, derived from measurements (three are those of functionals that match molecular beams, one of them RPBE), the mean absolute error was 0.41 eV (46% of the mean size) in rev-vdW-DF2, 0.50 (55%) in r²SCAN+rVV10, 0.35 (39%) in optB88-vdW and 0.16 (18%) in RPBE. On average rev-vdW-DF2 put the 7 from the gas 0.56 eV (77%) too low, the 5 splittings on the surface 0.29 eV (31%) too low and the 3 recombinations 0.28 eV (22%) too high. In rev-vdW-DF2, 29 differences between them of over 0.2 eV (0.87 on average) were 58% off, and 86% had the right sign. So rev-vdW-DF2 missed our pass mark (0.2 eV and 25%, with differences under 50% off and 85% right in sign). RPBE met it. Trends between faces are barely tested. No measured case had a halogen, a precursor or a large ligand, or was on Mo or a silicide.", "In all 26 whole reactions that were checked against tabulated enthalpies (of metal halides, carbonyls and RuO₄), all four methods put the way from the gaseous precursor to the film too far uphill, by a mean 1.6 to 1.9 eV a molecule (47% to 57% of the mean size). Their spread doesn't show this error, and how it's shared among the steps is unknown.", "A random 162 steps were searched again on PET-MAD alone, about three times as hard and from another seed. In rev-vdW-DF2 its top was over 0.1 eV lower (about 14% of a typical barrier) in 24, and that much higher in 11. Only 10 of the lower ones were converged saddles that lead to the products, and those were at most 0.5 eV lower.", "As a test of the program alone, VASP made r²SCAN+rVV10 single points on the same structures for 1099 steps of smaller fragments without spin. Its barriers differed from our DFT code's by a mean 0.004 eV (0.6% of their mean size), and by at most 0.03."], "outcome": "The top is a saddle that was converged on DFT's forces, with a negative curvature along its mode. DFT relaxations from its two sides gave the structures before and after it. Those could stop at 0.05 eV/Å, so either may be a shelf and no true minimum.", "top_above_the_reactants_eV": {"rev-vdW-DF2": 0.38, "r²SCAN+rVV10": 0.49, "optB88-vdW": 0.37, "RPBE": 0.24, "range": "0.25 eV, 68% of their mean size (0.12 eV without RPBE)"}, "reaction_energy_eV": {"rev-vdW-DF2": -0.67, "r²SCAN+rVV10": -0.84, "optB88-vdW": -0.62, "RPBE": -0.71, "range": "0.22 eV, 31% of their mean size (0.22 eV without RPBE)", "signs": "agree"}, "rates": {"about": "By transition-state theory, at kT/h over the highest in free energy of the top and the two sides, with no tunnelling, diffusion or count of equivalent paths. Where two fragments meet, a constant is per site, and is to be multiplied by both coverages. The adsorbate's atoms vibrate harmonically on a rigid slab, with imaginary modes and those under 50 cm⁻¹ raised to that, which understates the entropy of what is loosely bound.", "°C": [200, 300, 400], "forward": {"rev-vdW-DF2_zero_point_change_to_the_top_eV": -0.06, "rev-vdW-DF2_prefactor_over_the_top_at_300_°C_per_s": "2.2e+13", "log10_rate_constant_per_s": {"rev-vdW-DF2": [9.8, 10.5, 10.9], "r²SCAN+rVV10": [8.6, 9.5, 10.1], "optB88-vdW": [9.9, 10.6, 11.0], "RPBE": [11.3, 11.7, 12.0], "range": [2.7, 2.2, 1.9], "range_without_RPBE": [1.3, 1.1, 0.9]}}, "backward": {"rev-vdW-DF2_zero_point_change_to_the_top_eV": 0.0, "rev-vdW-DF2_prefactor_over_the_top_at_300_°C_per_s": "2.0e+12", "log10_rate_constant_per_s": {"rev-vdW-DF2": [1.0, 3.0, 4.4], "r²SCAN+rVV10": [-2.0, 0.5, 2.3], "optB88-vdW": [1.7, 3.6, 4.9], "RPBE": [2.2, 4.0, 5.2], "range": [4.2, 3.5, 2.9], "range_without_RPBE": [3.7, 3.1, 2.6]}}}, "in_rev-vdW-DF2": {"apart": {"Mo((CH3)3CN)2(N(CH3)2)*": "Mo to 2 Mo and 5 Si; N to 1 Si (×2)", "Mo((CH3)3CN)2*": "Mo to 2 Mo and 5 Si; N to 1 Mo and 1 Si; N to 1 Si", "N(CH3)2*": "N to 1 Si"}, "along_the_path": {"before": {"eV_against_the_top_on_the_structures_mesh": -0.34, "parting_Mo1–N34_Å": 2.29, "bonded": "Mo to 2 Mo and 5 Si; N to 1 Si (×2)"}, "top": {"eV_against_the_top_on_the_structures_mesh": 0.0, "parting_Mo1–N34_Å": 2.98, "bonded": "Mo to 2 Mo and 5 Si; N to 1 Si (×2)"}, "after": {"eV_against_the_top_on_the_structures_mesh": -0.09, "parting_Mo1–N34_Å": 3.47, "bonded": "Mo to 2 Mo and 5 Si; N to 1 Si (×2)"}}, "at_the_top": {"bonds_to_the_slab_Å": {"Mo1–Si(s)": [2.52, 2.78, 2.8, 2.92, 2.99], "Mo1–Mo(s)": [3.21, 3.33], "N29–Si(s)": [1.75], "N34–Si(s)": [1.78]}, "own_bonds_Å": {"C2–C6": 1.54, "C6–C7": 1.54, "C6–C11": 1.54, "Mo1–N15": 1.77, "C6–N15": 1.45, "C16–C20": 1.53, "C20–C21": 1.54, "C20–C25": 1.54, "Mo1–N29": 2.03, "C20–N29": 1.48, "C30–N34": 1.46, "N34–C35": 1.46}, "bader_charge_e": -1.1, "bader_charges_e": {"Mo1": 1.25, "C2": 0.02, "C6": 0.38, "C7": 0.03, "C11": 0.02, "N15": -0.99, "C16": 0.02, "C20": 0.36, "C21": 0.01, "C25": 0.02, "N29": -1.48, "C30": 0.33, "N34": -1.37, "C35": 0.33}, "work_function_eV": {"clean": 4.59, "with_it": 3.76}, "d_band_centre_of_the_bonded_atoms_when_clean_eV": -0.28, "largest_move_of_a_slab_atom_Å": 0.44, "wavenumbers_cm-1": "40i 45 50 63 68 87 93 100 105 118 129 149 152 181 192 216 219 245 251 252 266 277 283 285 296 297 306 308 314 355 357 369 387 458 487 494 522 524 555 626 774 783 891 895 896 898 923 925 931 943 1000 1005 1009 1016 1037 1067 1086 1108 1146 1158 1169 1175 1184 1192 1204 1228 1331 1334 1336 1339 1365 1367 1382 1403 1406 1408 1414 1417 1422 1425 1426 1428 1434 1439 1440 1441 1445 1448 1456 1466 2858 2862 2916 2924 2929 2931 2933 2940 2945 2950 2989 2990 2997 2998 3001 3001 3005 3008 3011 3015 3027 3040 3046 3053", "structure_Å": "Mo1 0.00 0.00 1.06; C2 -2.50 -2.29 3.00; H3 -2.56 -2.79 2.02; H4 -2.95 -2.95 3.76; H5 -3.09 -1.36 2.95; C6 -1.04 -1.98 3.37; C7 -0.98 -1.35 4.77; H8 -1.57 -0.43 4.83; H9 -1.37 -2.07 5.51; H10 0.06 -1.11 5.05; C11 -0.23 -3.29 3.39; H12 0.79 -3.12 3.77; H13 -0.15 -3.73 2.38; H14 -0.73 -4.02 4.04; N15 -0.49 -1.04 2.40; C16 0.35 1.94 3.96; H17 0.11 2.27 4.98; H18 1.34 2.34 3.69; H19 0.39 0.85 3.94; C20 -0.70 2.47 2.97; C21 -0.61 4.00 2.94; H22 0.37 4.33 2.54; H23 -1.40 4.44 2.32; H24 -0.72 4.40 3.96; C25 -2.13 2.06 3.38; H26 -2.86 2.50 2.69; H27 -2.24 0.97 3.35; H28 -2.35 2.41 4.40; N29 -0.43 1.90 1.62; C30 3.50 0.52 2.61; H31 3.21 0.56 3.67; H32 4.60 0.37 2.54; H33 3.26 1.48 2.13; N34 2.78 -0.57 1.95; C35 2.94 -1.84 2.64; H36 2.37 -2.62 2.13; H37 2.60 -1.76 3.69; H38 4.01 -2.15 2.66; Si(s) 0.27 0.13 -1.72; Mo(s) 1.06 -2.28 -1.12; Mo(s) -2.15 0.88 -1.15; Si(s) -1.37 -1.50 -0.43; Si(s) 1.87 1.75 -0.49; Si(s) 2.56 -0.62 0.19; Si(s) -0.75 2.64 0.07"}}, "notes": ["Whatever has over nine atoms other than H is in a wider cell than the rest. Each energy is taken against its own cell's clean slab."], "run_times": ["a search for a fragment's poses with the learned potential PET-MAD (150 atoms): 1,354 s on 16 vCPUs (AMD EPYC).", "a search for a step's saddles with the learned potential PET-MAD (150 atoms): 2,863 s on 16 vCPUs (Intel Xeon).", "rev-vdW-DF2 search for a saddle and its ends in our DFT code, with the learned potential PET-MAD choosing the steps, 2 runs (150 atoms): 587 to 1,790 s each on 16 vCPUs (AMD EPYC).", "rev-vdW-DF2 relaxation of a slab in our DFT code (112 atoms): 64 s on 16 vCPUs (AMD EPYC).", "rev-vdW-DF2 single point on a slab in our DFT code, with a search for lower electronic states, 3 runs (112 to 150 atoms): 41 to 309 s each on 16 vCPUs (AMD EPYC).", "r²SCAN+rVV10 single point on a slab in our DFT code, with a search for lower electronic states, 2 runs (112 to 150 atoms): 120 to 149 s each on 16 vCPUs (AMD EPYC).", "optB88-vdW single point on a slab in our DFT code, with a search for lower electronic states, 2 runs (112 to 150 atoms): 40 to 79 s each on 16 vCPUs (AMD EPYC).", "RPBE single point on a slab in our DFT code, with a search for lower electronic states, 2 runs (112 to 150 atoms): 32 to 36 s each on 16 vCPUs (AMD EPYC).", "searches for saddles and their ends with a learned potential, and not DFT (150 atoms): 14 s on one shared H100.", "rev-vdW-DF2 force constants of an adsorbate by finite differences in our DFT code, 7 runs (150 atoms): 782 to 2,561 s each on 16 vCPUs (AMD EPYC, Intel Xeon)."]}